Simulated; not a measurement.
{"formula": "Sr3CaV4O12", "space_group": "Cm", "property": "Bader charges", "method": {"name": "r²SCAN+U (U = 1 eV on V), with Bader's analysis of the density", "program": "our DFT code", "known_error": "In our tests on over 100 crystals, our DFT code's and VASP's mean charges of an element differed by 0.01 e in the median, and by about 0.3 e at most, in perchlorates, where our DFT code's match a calculation with all the electrons."}, "notes": ["Sites are numbered by element in the order of the structure's list, and are given only where an element's atoms differ by 0.05 e or more.", "A Bader charge is not an oxidation state: in a salt it's usually smaller, and in an alloy it also counts how the atoms share the space.", "Our own script averages the atoms' charges, and gives any maximum of the density on a bond between two like atoms of a non-metal or metalloid to those atoms.", "The remaining notes are on the crystal's structure and ground state.", "r²SCAN+U can choose the wrong magnetic order, or give one to a crystal that really has none.", "A U can give moments to a compound with one d electron that really has none, as it does the metal SrVO₃, and VO₂, whose ions really pair.", "With a U, an order of the d orbitals can distort a crystal far more than it really does."], "structure": {"cell": {"a": 10.852, "b": 7.704, "c": 12.094, "beta": 116.46}, "sites": [["Sr", "4b", 0, 0.2492, 0], ["Sr", "4b", 0.1281, 0.2506, 0.7489], ["Sr", "4b", 0.2578, 0.2497, 0.4984], ["Ca", "4b", 0.377, 0.2495, 0.2478], ["V", "2a", 0.004, 0, 0.4973], ["V", "2a", 0.1292, 0, 0.2506], ["V", "2a", 0.2543, 0, 0.0012], ["V", "2a", 0.3792, 0, 0.7463], ["V", "2a", 0.5058, 0, 0.4936], ["V", "2a", 0.6287, 0, 0.2482], ["V", "2a", 0.7511, 0, 0.0032], ["V", "2a", 0.8776, 0, 0.7503], ["O", "2a", 0.0608, 0, 0.8654], ["O", "2a", 0.0829, 0, 0.3765], ["O", "2a", 0.1692, 0, 0.115], ["O", "2a", 0.1863, 0, 0.6233], ["O", "2a", 0.3178, 0, 0.8838], ["O", "2a", 0.324, 0, 0.3586], ["O", "2a", 0.4298, 0, 0.1405], ["O", "2a", 0.4369, 0, 0.615], ["O", "2a", 0.5706, 0, 0.8703], ["O", "2a", 0.5849, 0, 0.3887], ["O", "2a", 0.6718, 0, 0.1149], ["O", "2a", 0.6964, 0, 0.6347], ["O", "2a", 0.8239, 0, 0.8824], ["O", "2a", 0.8293, 0, 0.3621], ["O", "2a", 0.9292, 0, 0.1339], ["O", "2a", 0.9338, 0, 0.6164], ["O", "4b", 0.0047, 0.2501, 0.4945], ["O", "4b", 0.1289, 0.2571, 0.2508], ["O", "4b", 0.2514, 0.2487, 0.0055], ["O", "4b", 0.3776, 0.2403, 0.7495]], "relaxed_in": "r²SCAN+U (U = 1 eV on V)", "starting_structure": "a calculated one from the Materials Project"}, "values": {"mean_charges_e": {"Sr": 1.63, "Ca": 1.64, "V": 2.2, "O": -1.28}, "charges_of_unlike_sites_e": {"O1": -1.27, "O2": -1.24, "O3": -1.27, "O4": -1.27, "O5": -1.27, "O6": -1.3, "O7": -1.29, "O8": -1.29, "O9": -1.28, "O10": -1.24, "O11": -1.26, "O12": -1.26, "O13": -1.3, "O14": -1.28, "O15": -1.29, "O16": -1.3, "O17": -1.29, "O18": -1.28, "O19": -1.29, "O20": -1.27}, "mean_basin_volumes_Å3": {"Sr": 15.0, "Ca": 11.8, "V": 6.6, "O": 11.9}}, "ground_state": {"method": "r²SCAN+U", "program": "our DFT code", "energy_above_hull_meV_per_atom": 29, "magnetic_order": "antiferromagnetic"}, "notes_on_the_results": {"notes": ["The remaining notes are on the crystal's structure and ground state.", "The crystal's relaxation began in space group Fmmm with 40 atoms in the primitive cell, and didn't keep that symmetry."]}, "run_times": {"this_property": ["Our DFT code, r²SCAN+U single point with Bader charges (80 atoms, 49 k-points, spin-polarised): 5.5 min on 16 vCPUs (AMD EPYC)."]}}